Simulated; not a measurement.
{"series": "Defects on Ga's site in GaAs, at a charge of −1, as scatterers of heat", "what_changes": "the guest", "about": "These values are gathered from the members' own records, and the series may have further members that aren't given here. A pair of members is compared in the methods that have both. The methods disagree on it if two put it in opposite orders, each by more than any stated margin, and it's otherwise too close to tell if one is within that margin. Signs are counted likewise. A percentage is null where the mean size is within the margin. Agreement between methods doesn't show that they're right.", "quantities": [{"quantity": "the thermal resistivity that 1e20 defects per cm³ add at 300 K, in m K/kW", "methods_and_checks": ["Each value is from VASP's force constants in that method, our T-matrix for one defect, and phono3py's Boltzmann equation, with our own sum over the three lowest branches. HSE06 and PBEsol take part of their force constants from r²SCAN, so the three aren't independent. Scattering by free carriers is left out, and for dopants that give them the measured added resistivity is typically four times r²SCAN's. For other impurities r²SCAN's is typically off by a factor of 1.6, either way. Both missed our pass mark of 1.5. Defects nearly always lower the conductivity, so the tally of signs says little here."], "members": [{"member": "Be", "r²SCAN": 6.46, "HSE06": 6.07, "PBEsol": 6.16}, {"member": "C", "note": "It's rough in HSE06 and PBEsol, for a reason that its own record gives.", "r²SCAN": 21.5, "HSE06": 21.0, "PBEsol": 14.5}, {"member": "Mg", "r²SCAN": 7.85, "HSE06": 7.66, "PBEsol": 9.94}, {"member": "Ca", "r²SCAN": 24.1, "HSE06": 22.2, "PBEsol": 28.4}, {"member": "Ti", "note": "It's rough in PBEsol, for a reason that its own record gives.", "r²SCAN": 10.1, "HSE06": 10.2, "PBEsol": 15.8}, {"member": "Cr", "note": "It's rough in r²SCAN and HSE06, for a reason that its own record gives.", "r²SCAN": 35.7, "HSE06": 30.1}, {"member": "Mn", "r²SCAN": 7.74, "HSE06": 8.43, "PBEsol": 10.4}, {"member": "Co", "r²SCAN": 2.73, "HSE06": 2.84, "PBEsol": 3.23}, {"member": "Ni", "r²SCAN": 21.6}, {"member": "Zn", "r²SCAN": 2.31, "HSE06": 2.72, "PBEsol": 2.14}, {"member": "Sr", "note": "It's rough in r²SCAN and PBEsol, for a reason that its own record gives. In r²SCAN the guest has moved 0.6 Å off the site of the Ga that it replaces, so it isn't a plain substitution.", "r²SCAN": 34.1, "HSE06": 31.5, "PBEsol": 41.5}, {"member": "Mo", "r²SCAN": 4.29, "HSE06": 3.95, "PBEsol": 6.55}, {"member": "Rh", "r²SCAN": 5.78, "HSE06": 5.54, "PBEsol": 6.21}, {"member": "Pd", "note": "It's rough in r²SCAN and HSE06, for a reason that its own record gives.", "r²SCAN": 24.9, "HSE06": 23.8}, {"member": "Cd", "r²SCAN": 13.0, "HSE06": 12.2, "PBEsol": 13.5}, {"member": "Ba", "note": "It's rough in every method, for a reason that its own record gives. In r²SCAN the guest has moved 0.8 Å off the site of the Ga that it replaces, so it isn't a plain substitution.", "r²SCAN": 41.6, "HSE06": 41.1, "PBEsol": 53.0}, {"member": "Pt", "note": "It's rough in r²SCAN and HSE06, for a reason that its own record gives.", "r²SCAN": 27.5, "HSE06": 26.4}], "agreement": {"all methods": {"on_each_member's_sign": {"agree": 16, "disagree": 0}, "on_each_pair's_order": {"agree": 113, "disagree": 7}}, "HSE06 against r²SCAN": {"on_each_member's_sign": {"agree": 16, "disagree": 0}, "on_each_pair's_order": {"agree": 118, "disagree": 2}, "mean_difference": -0.872, "mean_absolute_difference_as_percent_of_the_mean_size": 6.1, "mean_absolute_difference_in_changes_between_members_as_percent_of_their_mean_size": 9.8}, "PBEsol against r²SCAN": {"on_each_member's_sign": {"agree": 13, "disagree": 0}, "on_each_pair's_order": {"agree": 72, "disagree": 6}, "mean_difference": 2.29, "mean_absolute_difference_as_percent_of_the_mean_size": 24.6, "mean_absolute_difference_in_changes_between_members_as_percent_of_their_mean_size": 35.6}}}, {"quantity": "the fall in the conductivity, as a mean over directions, at 300 K with 1e20 defects per cm³, in per cent", "methods_and_checks": ["Each value is from VASP's force constants in that method, our T-matrix for one defect, and phono3py's Boltzmann equation, with our own sum over the three lowest branches. HSE06 and PBEsol take part of their force constants from r²SCAN, so the three aren't independent. Scattering by free carriers is left out, and for dopants that give them the measured added resistivity is typically four times r²SCAN's. For other impurities r²SCAN's is typically off by a factor of 1.6, either way. Both missed our pass mark of 1.5. Defects nearly always lower the conductivity, so the tally of signs says little here."], "members": [{"member": "Be", "r²SCAN": 21.8, "HSE06": 22.2, "PBEsol": 18.5}, {"member": "C", "note": "It's rough in HSE06 and PBEsol, for a reason that its own record gives.", "r²SCAN": 48.2, "HSE06": 49.6, "PBEsol": 34.8}, {"member": "Mg", "r²SCAN": 25.3, "HSE06": 26.4, "PBEsol": 26.8}, {"member": "Ca", "r²SCAN": 51.0, "HSE06": 51.0, "PBEsol": 51.2}, {"member": "Ti", "note": "It's rough in PBEsol, for a reason that its own record gives.", "r²SCAN": 30.3, "HSE06": 32.3, "PBEsol": 36.8}, {"member": "Cr", "note": "It's rough in r²SCAN and HSE06, for a reason that its own record gives.", "r²SCAN": 60.7, "HSE06": 58.6}, {"member": "Mn", "r²SCAN": 25.0, "HSE06": 28.3, "PBEsol": 27.7}, {"member": "Co", "r²SCAN": 10.5, "HSE06": 11.8, "PBEsol": 10.7}, {"member": "Ni", "r²SCAN": 48.3}, {"member": "Zn", "r²SCAN": 9.1, "HSE06": 11.3, "PBEsol": 7.3}, {"member": "Sr", "note": "It's rough in r²SCAN and PBEsol, for a reason that its own record gives. In r²SCAN the guest has moved 0.6 Å off the site of the Ga that it replaces, so it isn't a plain substitution.", "r²SCAN": 59.6, "HSE06": 59.6, "PBEsol": 60.5}, {"member": "Mo", "r²SCAN": 15.6, "HSE06": 15.6, "PBEsol": 19.5}, {"member": "Rh", "r²SCAN": 20.0, "HSE06": 20.6, "PBEsol": 18.6}, {"member": "Pd", "note": "It's rough in r²SCAN and HSE06, for a reason that its own record gives.", "r²SCAN": 51.8, "HSE06": 52.7}, {"member": "Cd", "r²SCAN": 35.9, "HSE06": 36.4, "PBEsol": 33.3}, {"member": "Ba", "note": "It's rough in every method, for a reason that its own record gives. In r²SCAN the guest has moved 0.8 Å off the site of the Ga that it replaces, so it isn't a plain substitution.", "r²SCAN": 64.2, "HSE06": 65.8, "PBEsol": 66.2}, {"member": "Pt", "note": "It's rough in r²SCAN and HSE06, for a reason that its own record gives.", "r²SCAN": 54.2, "HSE06": 55.4}], "agreement": {"margin": 1.0, "all methods": {"on_each_member's_sign": {"agree": 16, "disagree": 0}, "on_each_pair's_order": {"agree": 111, "disagree": 2, "too_close_to_tell": 7}}, "HSE06 against r²SCAN": {"on_each_member's_sign": {"agree": 16, "disagree": 0}, "on_each_pair's_order": {"agree": 116, "disagree": 0, "too_close_to_tell": 4}, "mean_difference": 0.9, "mean_absolute_difference_as_percent_of_the_mean_size": 3.2, "mean_absolute_difference_in_changes_between_members_as_percent_of_their_mean_size": 5.9}, "PBEsol against r²SCAN": {"on_each_member's_sign": {"agree": 13, "disagree": 0}, "on_each_pair's_order": {"agree": 72, "disagree": 2, "too_close_to_tell": 4}, "mean_difference": -0.354, "mean_absolute_difference_as_percent_of_the_mean_size": 9.7, "mean_absolute_difference_in_changes_between_members_as_percent_of_their_mean_size": 23.3}}}, {"quantity": "the guest's mean stiffness against being moved alone, as a change in per cent from that of the atom that it replaces", "methods_and_checks": ["Each value is from VASP's force constants in that method, our T-matrix for one defect, and phono3py's Boltzmann equation, with our own sum over the three lowest branches. HSE06 and PBEsol take part of their force constants from r²SCAN, so the three aren't independent. Scattering by free carriers is left out, and for dopants that give them the measured added resistivity is typically four times r²SCAN's. For other impurities r²SCAN's is typically off by a factor of 1.6, either way. Both missed our pass mark of 1.5."], "members": [{"member": "Be", "r²SCAN": -29.0, "HSE06": -28.0, "PBEsol": -24.0}, {"member": "C", "note": "It's rough in HSE06 and PBEsol, for a reason that its own record gives.", "r²SCAN": -18.0, "HSE06": -12.0, "PBEsol": -9.0}, {"member": "Mg", "r²SCAN": -20.0, "HSE06": -24.0, "PBEsol": -23.0}, {"member": "Ca", "r²SCAN": -17.0, "HSE06": -20.0, "PBEsol": -20.0}, {"member": "Ti", "note": "It's rough in PBEsol, for a reason that its own record gives.", "r²SCAN": 14.0, "HSE06": 7.0, "PBEsol": 16.0}, {"member": "Cr", "note": "It's rough in r²SCAN and HSE06, for a reason that its own record gives.", "r²SCAN": -6.0, "HSE06": -11.0}, {"member": "Mn", "r²SCAN": -15.0, "HSE06": -18.0, "PBEsol": -11.0}, {"member": "Co", "r²SCAN": 1.0, "HSE06": -6.0, "PBEsol": 14.0}, {"member": "Ni", "r²SCAN": -13.0}, {"member": "Zn", "r²SCAN": -26.0, "HSE06": -28.0, "PBEsol": -24.0}, {"member": "Sr", "note": "It's rough in r²SCAN and PBEsol, for a reason that its own record gives. In r²SCAN the guest has moved 0.6 Å off the site of the Ga that it replaces, so it isn't a plain substitution.", "r²SCAN": -31.0, "HSE06": -33.0, "PBEsol": -37.0}, {"member": "Mo", "r²SCAN": 88.0, "HSE06": 77.0, "PBEsol": 96.0}, {"member": "Rh", "r²SCAN": 16.0, "HSE06": 12.0, "PBEsol": 30.0}, {"member": "Pd", "note": "It's rough in r²SCAN and HSE06, for a reason that its own record gives.", "r²SCAN": -5.0, "HSE06": -7.0}, {"member": "Cd", "r²SCAN": -23.0, "HSE06": -24.0, "PBEsol": -21.0}, {"member": "Ba", "note": "It's rough in every method, for a reason that its own record gives. In r²SCAN the guest has moved 0.8 Å off the site of the Ga that it replaces, so it isn't a plain substitution.", "r²SCAN": -32.0, "HSE06": -34.0, "PBEsol": -35.0}, {"member": "Pt", "note": "It's rough in r²SCAN and HSE06, for a reason that its own record gives.", "r²SCAN": 14.0, "HSE06": 14.0}], "agreement": {"margin": 2.0, "all methods": {"on_each_member's_sign": {"agree": 15, "disagree": 1}, "on_each_pair's_order": {"agree": 102, "disagree": 1, "too_close_to_tell": 17}}, "HSE06 against r²SCAN": {"on_each_member's_sign": {"agree": 15, "disagree": 0, "too_close_to_tell": 1}, "on_each_pair's_order": {"agree": 106, "disagree": 1, "too_close_to_tell": 13}, "mean_difference": -2.88, "mean_absolute_difference_as_percent_of_the_mean_size": 16.9, "mean_absolute_difference_in_changes_between_members_as_percent_of_their_mean_size": 14.2}, "PBEsol against r²SCAN": {"on_each_member's_sign": {"agree": 12, "disagree": 0, "too_close_to_tell": 1}, "on_each_pair's_order": {"agree": 65, "disagree": 0, "too_close_to_tell": 13}, "mean_difference": 3.38, "mean_absolute_difference_as_percent_of_the_mean_size": 22.4, "mean_absolute_difference_in_changes_between_members_as_percent_of_their_mean_size": 23.6}}}]}